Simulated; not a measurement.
{"formula": "YAuAl3", "space_group": "Pnma", "property": "relaxed structure and formation energy", "method": {"name": "r²SCAN", "program": "our DFT code", "known_error": "On alloys and other crystals with few anions or none in our tests, it missed measured formation enthalpies by 0.05 eV per atom and volumes by 1.5% on average. Its competing phases and elements may have used any of our builds. Put on one zero, their energies agreed within 0.13 meV per atom in nine of ten, but about one magnetic run in fifty ended in another state."}, "notes": ["A learned potential took the relaxation's first steps, and DFT finished it. No distortion of lower symmetry was looked for, except any that an order of spins or orbitals brings, so the crystal may be unstable against one.", "The values with spin–orbit coupling rest on a further run, with no atom moved. All the others leave it out. In our tests on six compounds, our DFT code and VASP differed by 0.01 eV per atom on average in the coupling's effect on the formation energy.", "The hull is built from a list of measured and predicted phases of these elements, in the same method. Most of those were relaxed by a learned potential and then loosely by DFT, which in a few left the potential's cell as it was.", "In our tests the cohesive energies of 22 transition metals missed by 0.4 eV per atom on average, and a compound carries its elements' errors in proportion.", "The states at the Fermi level are averaged over about 0.1 eV.", "A label such as Al1 counts that element's sites, in the structure's order.", "The formation energy is relative to hcp Y (ferromagnetic in r²SCAN, unlike the real metal; the moments lower that metal by about 40 meV per Y atom), fcc Au and fcc Al."], "structure": {"cell": {"a": 8.399, "b": 4.2, "c": 10.956}, "sites": [["Y", "4c", 0.1811, 0.25, 0.006], ["Au", "4c", 0.104, 0.25, 0.3622], ["Al", "4c", 0.0731, 0.25, 0.5968], ["Al", "4c", 0.3685, 0.25, 0.7093], ["Al", "4c", 0.393, 0.25, 0.3005]], "relaxed_in": "r²SCAN", "before_relaxation": {"source": "a calculated one from the Alexandria database", "space_group": "Pnma", "cell": {"a": 8.433, "b": 4.238, "c": 11.001}, "sites": [["Y", "4c", 0.1815, 0.25, 0.0073], ["Au", "4c", 0.1023, 0.25, 0.3607], ["Al", "4c", 0.0735, 0.25, 0.5964], ["Al", "4c", 0.3666, 0.25, 0.7089], ["Al", "4c", 0.3943, 0.25, 0.3057]]}}, "values": {"formation_energy_eV_per_atom": -0.552, "energy_above_hull_meV_per_atom": 98, "cohesive_energy_eV_per_atom": 4.22, "band_gap_eV": 0.0, "states_at_fermi_level_per_eV_per_atom": 0.28, "unenhanced_sommerfeld_coefficient_mJ_per_K2_per_mol_of_atoms": 0.66, "density_g_per_cm3": 6.3, "volume_Å3_per_atom": 19.33, "magnetic_order": "none", "formation_energy_with_spin_orbit_eV_per_atom": -0.574, "band_gap_with_spin_orbit_eV": 0.0, "states_at_fermi_level_with_spin_orbit_per_eV_per_atom": 0.28, "dimensions_of_bonding": 3, "is_polar": false, "nearest_neighbours_Å": {"Au–Al": 2.51, "Y–Al": 3.09}, "neighbours": {"Y": "11 Al at 3.09 to 3.68 Å, 2 Au at 3.19 Å and 2 Y at 3.70 Å", "Au": "7 Al at 2.51 to 2.70 Å and 2 Y at 3.19 Å", "Al1": "3 Au (1 at 2.58 and 2 at 2.61 Å), 6 Al at 2.73 to 3.23 Å and 3 Y (2 at 3.11 and 1 at 3.48 Å)", "Al2": "2 Au at 2.70 Å, 6 Al at 2.73 to 3.20 Å and 4 Y (2 at 3.09, 1 at 3.53 and 1 at 3.61 Å) [distorted cuboctahedron]", "Al3": "2 Au at 2.51 and 2.52 Å (150° apart), 6 Al (2 at 2.90, 2 at 3.08 and 2 at 3.20 Å) and 4 Y (2 at 3.14, 1 at 3.22 and 1 at 3.68 Å)"}, "lowest_mixture_of_other_formulas": [{"formula": "Y3Au4Al7", "space_group": "C2/m", "share_of_atoms": 0.509, "formation_energy_eV_per_atom": -0.75, "structure_is_from": "Alexandria"}, {"formula": "YAl3", "space_group": "P6_3/mmc", "share_of_atoms": 0.291, "formation_energy_eV_per_atom": -0.468, "structure_is_from": "the Materials Project"}, {"formula": "YAu3Al7", "space_group": "R-3c", "share_of_atoms": 0.2, "formation_energy_eV_per_atom": -0.564, "structure_is_by_analogy": true}], "energy_above_that_mixture_meV_per_atom": 78}, "notes_on_the_results": {"notes": ["The crystal lies 98 meV per atom above another structure of this formula, one built by analogy with a form of CeAuAl₃, in space group I4mm. That structure has a formation energy of −0.650 eV per atom and 19.5 Å³ per atom, and is listed with 5 atoms in its primitive cell. On its own mesh of k-points, that structure's gap is zero in r²SCAN.", "No lower state came from starting with parallel or opposed spins.", "Its electrons could fill whole bands, but these overlap the next by at least 1.87 eV."]}, "run_times": {"relaxation_and_ground_state": ["The learned potential PET-MAD, first guess at the structure, which DFT may not use (20 atoms): 18 s on 4 vCPUs (Intel Xeon).", "Our DFT code, r²SCAN single point, 3 runs (20 atoms): from 13 s (108 k-points, light settings) to 31 s (30 k-points, spin-polarised) on 4 vCPUs (Intel Xeon), summing to 61 s.", "Our DFT code, r²SCAN single point, 10 runs: from 6 s (20 atoms, 150 k-points, light settings) to 47 s (40 atoms, 75 k-points, spin-polarised, light settings) on 16 vCPUs, summing to 3.5 min.", "Our DFT code, r²SCAN relaxation (20 atoms, 120 k-points, 6 steps): 17 s on 16 vCPUs (AMD EPYC).", "Our DFT code, r²SCAN single point with band energies (20 atoms, 120 k-points, bands at 135 k-points): 14 s on 16 vCPUs (Intel Xeon).", "Our DFT code, r²SCAN single point with density of states (20 atoms, 72 k-points, 576-point k-mesh for the density of states): 17 s on 16 vCPUs (Intel Xeon).", "Our DFT code, r²SCAN+SOC single point with density of states (20 atoms, 72 k-points, 576-point k-mesh for the density of states): 87 s on 16 vCPUs (Intel Xeon).", "Together these used 97 vCPU-minutes."]}}